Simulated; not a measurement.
{"formula": "BaTi2O5", "space_group": "C2", "property": "refractive index and optical absorption", "method": {"name": "r²SCAN by independent particles, moved to HSE06's gap, without excitons, local fields, phonons or spin–orbit coupling", "program": "dft", "known_error": "In our tests on 54 crystals with direct gaps over 1.2 eV, it missed the refractive index measured below the gap by 3% on average, while Abbe numbers were about a quarter too high, and absorption near the edge was often only half the measured."}, "notes": ["The onsets share the error of HSE06's gap. In our tests on 25 oxides of early transition metals to which it gave 2 to 4 eV, HSE06 missed the measured gap, mostly an edge of absorption, by 0.4 eV on average, and was usually too wide.", "Coordinates of k are in the reciprocal axes of the conventional cell.", "The remaining notes are on the crystal's structure and ground state.", "The gap in r²SCAN is typically 20 to 30% too narrow, by our tests."], "values": {"refractive_index_at_long_wavelengths": 2.15, "electronic_permittivity": 4.64, "refractive_index_at_589_nm": 2.22, "birefringence_at_long_wavelengths": 0.015, "birefringence_at_589_nm": 0.01, "abbe_number": 25, "onset_of_direct_absorption_at_1_per_μm_eV": 4.44, "onset_above_band_gap_eV": 0.76, "onset_of_direct_absorption_at_10_per_μm_eV": 4.82, "direct_absorption_at_589_nm_per_μm": 0, "efficiency_of_an_ideal_solar_cell_0.5_μm_thick_by_direct_absorption_percent": 0.0}, "structure": {"cell": {"a": 16.902, "b": 3.926, "c": 9.475, "beta": 102.98}, "sites": [["Ba", "2a", 0, 0, 0], ["Ba", "4c", 0.1317, 0.9979, 0.4836], ["Ti", "4c", 0.0387, 0.4714, 0.7095], ["Ti", "4c", 0.1665, 0.5054, 0.1955], ["Ti", "4c", 0.2064, 0.5098, 0.8729], ["O", "2b", 0, 0.51, 0.5], ["O", "4c", 0.035, 0.0162, 0.7093], ["O", "4c", 0.0577, 0.5111, 0.2111], ["O", "4c", 0.1084, 0.5051, 0.9263], ["O", "4c", 0.1525, 0.5059, 0.6858], ["O", "4c", 0.1753, 0.0065, 0.1627], ["O", "4c", 0.2109, 0.5032, 0.3776], ["O", "4c", 0.2352, 0.0073, 0.8991]], "relaxed_in": "r²SCAN", "starting_structure": "a measured one from the Crystallography Open Database"}, "measured": ["The measured optical gap is about 3.4 eV, at an unstated temperature, from the optical absorption edge, on a single crystal, taken here to be of the form with space group C2 (Akishige, Japanese Journal of Applied Physics, 2005).", "A measured optical gap includes the effect of vibrations, which usually narrow it, by as much as 1 eV in the widest gaps. The exciton's binding lowers it too, and only some calculations include that. It can lie above a calculated one where the gap is indirect or forbidden, or where it is read from a Tauc plot, which depends on the kind of transition that is assumed."], "ground_state": {"method": "r²SCAN", "program": "dft", "energy_above_hull_meV_per_atom": 5, "magnetic_order": "none"}, "notes_on_the_results": {"notes": ["Every transition is moved up by 1.12 eV, which makes the least direct gap 4.21 eV, as in HSE06. The band gap in HSE06 is 3.68 eV, and without phonons nothing is absorbed between the two.", "The transition across r²SCAN's least direct gap, at the zone-boundary point k = (1, 0, −0.5), is weak: its Kane energy 2|p|²/m is 0.05 eV, as a mean over polarisations. The first transition at that point whose mean Kane energy is 1 eV or more lies 1.08 eV higher.", "Some polarisation reaches 1 per μm at 4.38 eV, and at 4.52 eV all of them do, a spread of 0.14 eV.", "Up to 11 eV, the mean ε₂, smoothed, has peaks of 6.6 at 6.1 eV and 5.8 at 8.7 eV."]}, "run_times": {"this_property": ["HSE06 single point with band energies (24 atoms, 36 k-points, bands at 3 k-points): 5.5 min on 16 vCPUs (AMD EPYC).", "r²SCAN single point with independent-particle optics, 2 runs (24 atoms, 60 k-points): 40 s (1 k-point for the optics, 82 empty bands) and 22 min (113 empty bands) on 4 vCPUs.", "Together these used 3.0 vCPU-hours."]}}